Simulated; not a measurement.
{"material": "amorphous As₂₃Sb₂₃Se₅₄", "nominal_atomic_percent": {"As": 23.0, "Sb": 23.0, "Se": 54.0}, "how_its_cells_were_made": "A learned potential (a NEP) cooled 6 melts of about 100 atoms (starting temperature 1200 K) at 0.7 K/ps, under 0.3 GPa, and another, PET-MAD, annealed them. VASP, in r²SCAN+rVV10 without spin, then relaxed each glass's atoms and volume at 0 K. The melts were cooled under a load, which was chosen to bring six trial glasses near their measured densities. So fast a quench leaves more disorder than a real glass has, and the composition may really crystallise or unmix.", "cell": "Number 6 of 6. One cell's values scatter about the glass's.", "atoms_in_the_cell": {"As": 23, "Sb": 23, "Se": 54}, "structure": {"method": "A learned potential's quench, last relaxed in r²SCAN+rVV10 by our DFT code.", "cubic_cell_side_angstrom": 14.346, "positions_angstrom": {"As": [[9.76, 7.41, 11.25], [9.14, 8.61, 4.33], [0.05, 3.78, 2.35], [8.28, 11.85, 2.42], [0.1, 0.65, 4.08], [12.75, 1.99, 2.92], [2.8, 2.84, 7.34], [9.77, 2.79, 13.98], [13.65, 12.67, 9.0], [11.35, 8.43, 12.88], [8.87, 12.76, 5.91], [3.42, 2.44, 3.71], [1.39, 11.97, 4.27], [0.71, 13.97, 7.34], [0.37, 3.02, 11.21], [11.86, 4.88, 7.62], [12.98, 7.21, 4.19], [9.6, 4.79, 4.78], [10.86, 7.14, 7.91], [12.36, 8.9, 2.5], [4.14, 1.95, 9.33], [11.19, 8.0, 5.64], [11.67, 10.35, 6.07]], "Sb": [[0.49, 13.84, 12.46], [6.51, 13.78, 8.61], [7.37, 13.27, 13.46], [4.35, 6.14, 2.36], [4.28, 10.32, 9.29], [7.23, 8.29, 0.68], [10.99, 1.45, 6.44], [3.32, 6.07, 6.35], [2.51, 5.88, 13.42], [0.2, 9.6, 11.37], [7.56, 6.52, 5.04], [7.48, 1.96, 4.13], [1.44, 2.33, 0.56], [14.19, 6.47, 9.72], [9.54, 10.79, 10.08], [2.03, 9.6, 0.26], [0.73, 8.31, 5.45], [4.45, 11.68, 1.54], [11.01, 13.96, 12.97], [5.19, 10.42, 5.73], [5.57, 6.87, 9.55], [3.98, 12.7, 12.12], [7.61, 4.23, 11.39]], "Se": [[14.08, 5.61, 7.07], [13.87, 10.06, 6.95], [5.87, 11.13, 13.04], [6.56, 13.58, 5.93], [13.31, 7.13, 12.5], [2.68, 9.01, 12.12], [12.38, 3.14, 4.98], [9.02, 13.12, 11.18], [14.11, 10.66, 13.73], [3.22, 7.8, 8.87], [13.52, 0.87, 14.26], [9.72, 0.64, 0.72], [8.83, 6.0, 12.94], [8.13, 9.17, 11.54], [9.27, 11.39, 0.36], [10.63, 1.94, 11.88], [2.13, 1.49, 11.8], [6.41, 13.44, 1.92], [13.01, 0.05, 10.59], [1.24, 11.8, 10.09], [12.15, 4.85, 10.03], [13.08, 13.88, 5.82], [11.61, 10.56, 11.7], [0.29, 4.19, 13.45], [3.84, 4.15, 0.53], [3.46, 1.17, 5.77], [5.14, 5.01, 11.41], [4.31, 7.98, 4.83], [10.14, 7.76, 2.34], [2.97, 13.34, 0.16], [3.82, 13.98, 8.73], [9.97, 0.1, 4.44], [7.37, 2.8, 13.52], [9.14, 3.49, 2.8], [6.46, 9.81, 7.98], [8.51, 3.18, 6.26], [5.57, 0.33, 11.98], [7.03, 6.11, 2.13], [8.57, 6.66, 7.66], [9.55, 13.58, 8.0], [11.84, 10.89, 3.74], [6.83, 9.88, 2.77], [3.07, 11.01, 7.09], [5.34, 3.84, 4.18], [1.26, 9.82, 3.27], [0.64, 1.88, 8.11], [1.36, 7.15, 1.07], [0.29, 13.2, 2.51], [1.77, 4.73, 10.21], [4.66, 7.92, 0.32], [6.45, 2.03, 8.58], [3.68, 12.63, 3.88], [5.45, 5.21, 7.52], [1.69, 4.08, 4.13]]}}, "density": {"method": "The volume that VASP's r²SCAN+rVV10 gave after the learned potential's quench.", "known_error": "It was about 4% under the measured density in 32 chalcogenide glasses and films.", "g_per_cm3": 4.94}, "thermal_conductivity": {"method": "Calculated by the harmonic theory of Allen and Feldman, in r²SCAN+rVV10 without spin, by our plane-wave PAW DFT code. That relaxed the cell's atoms again at its volume, to 0.003 eV/Å, and found its force constants by perturbation theory, at 300 eV and Γ. They were interpolated to 4×4×4 wavevectors, with the long-ranged forces of the Born charges. A mode's diffusivity sums its couplings to the others by the heat flux, and we gave that sum's delta function a Gaussian's standard deviation of 0.36 meV, which is four spacings of the lower half of the modes. The modes have Bose–Einstein statistics, and the structure is frozen at every temperature. Anharmonicity, the long free paths of sound waves, any electrons' heat and a film's interfaces are left out.", "known_error": "It usually reads low, and it failed its check on changes. For about 35 chalcogenide glasses and films at room temperature, it gave a median of about 0.75 of the measured value, and 0.6 to 1.15 for eight in ten. Most bulk selenides read about 0.7, as did Ge₂Sb₂Te₅, the best-measured film, while one laboratory's films and two Te-rich glasses mostly read high. It followed the changes among bulk Ge–Ga–Se glasses, but among like tellurides it did worse than assuming none. Other temperatures are unchecked, and many such glasses soften or crystallise below 600 K.", "at_300_k_w_per_m_k": 0.154, "along_x_y_and_z_at_300_k_w_per_m_k": [0.164, 0.154, 0.142], "by_temperature_w_per_m_k": {"100 K": 0.139, "150 K": 0.147, "200 K": 0.151, "250 K": 0.153, "300 K": 0.154, "400 K": 0.155, "500 K": 0.155, "600 K": 0.155}}, "dielectric_response": {"method": "Perturbation theory in r²SCAN+rVV10 by our DFT code, on one shifted k-point, with the ions' part from the harmonic modes at Γ. One soft mode can dominate that part in a cell.", "known_error": "These weren't checked against measurements, and defect levels in a quenched cell's gap can inflate them. In 99 chalcogenide cells the electronic constant was a median 6% above that of a method in VASP, and the static one 9%. In this cell, the program warned that the k-points may be too few for this response.", "electronic_dielectric_constant": 13.6, "static_dielectric_constant": 42.0, "mean_born_charges_e": {"As": 1.03, "Sb": 3.1, "Se": -1.76}}, "run_times": ["r²SCAN+rVV10 relaxation, perturbation theory with a field and Allen–Feldman sums in our DFT code (100 atoms): 1,100 s on 16 vCPUs (AMD EPYC)."]}